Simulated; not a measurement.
{"formula": "Sc2Rh4GaAl", "space_group": "P4/mmm", "property": "orbital make-up of the electronic states", "method": {"name": "r²SCAN, with Löwdin's projections of the states", "program": "our DFT code", "known_error": "In our tests on 61 crystals, our DFT code and VASP agreed within 0.05 eV on a centre and 1 point on a share nine times in ten, but another choice of orbitals often changes a share by 10 to 60% of itself, and typically moves a centre by 0.1 eV, or by 0.3 for an early metal's d and 0.7 for a metal's p."}, "notes": ["Our DFT code projects the states on free atoms' orbitals, made orthogonal by Löwdin's method, and our own script averages over energy, so counts and shares are approximate.", "A shell's centre is the mean energy of the middle 80% of its filled states, over all its element's atoms, and its marks are the means around their 10% and 90% points. Its count includes its share of the bonds, so a formally empty shell has one too.", "Energies are from the Fermi level, and states are counted down to −12 eV, or −17 for Sc 3d, Ga 4s, Ga 4p and Al 3p. A shell may have gaps between its marks, so its centre is a mean and needn't be a level. Weight in a distant band can pull a mark far out, and the centre too.", "Densities of states are of both spins, and are converged to about 5%, except beside narrow peaks and in dips. Those at the Fermi level are averaged over about 0.1 eV, so beside a steep edge they take in its tail.", "The rest of the states lies in shells that aren't named, such as most elements' outer s, or in no orbital, as between the atoms. Most metals' empty p shells aren't projected on, so their neighbours' counts and shares take in part of that weight.", "The d shell of Sc is wide enough to take in part of the neighbours' states, so its weight in the filled states and at the Fermi level can be too high."], "structure": {"cell": {"a": 4.372, "c": 6.185}, "sites": [["Sc", "1a", 0, 0, 0], ["Sc", "1d", 0.5, 0.5, 0.5], ["Rh", "4i", 0, 0.5, 0.2482], ["Ga", "1b", 0, 0, 0.5], ["Al", "1c", 0.5, 0.5, 0]], "relaxed_in": "r²SCAN", "starting_structure": "a calculated one from the Open Quantum Materials Database"}, "values": {"filled_shells": {"Sc 3d": {"electrons_per_atom": 1.8, "centre_eV": -3.04, "lower_mark_eV": -5.7, "upper_mark_eV": -0.8}, "Rh 4d": {"electrons_per_atom": 8.4, "centre_eV": -3.04, "lower_mark_eV": -4.7, "upper_mark_eV": -1.7}, "Ga 4s": {"electrons_per_atom": 1.2, "centre_eV": -7.39, "lower_mark_eV": -8.7, "upper_mark_eV": -2.1}, "Ga 4p": {"electrons_per_atom": 2.3, "centre_eV": -3.72, "lower_mark_eV": -5.4, "upper_mark_eV": -1.0}, "Al 3p": {"electrons_per_atom": 2.2, "centre_eV": -3.67, "lower_mark_eV": -5.4, "upper_mark_eV": -1.0}}, "states_at_the_fermi_level_per_eV_per_atom": 0.12, "mean_states_per_eV_per_atom_in_ranges_from_the_fermi_level": {"−1.5 to 0 eV": 0.34, "−0.3 to 0 eV": 0.095, "0 to 0.3 eV": 0.18, "0 to 1.5 eV": 0.5}, "shares_at_the_fermi_level_percent": {"Rh 4d": 36, "Sc 3d": 29, "Ga 4p": 14, "Al 3p": 13, "the rest": 8}, "states_at_the_fermi_level_per_eV_per_atom_of_its_element": {"Sc 3d": 0.13, "Rh 4d": 0.085, "Ga 4s": 0.002, "Ga 4p": 0.13, "Al 3p": 0.12}}, "ground_state": {"method": "r²SCAN", "program": "our DFT code", "energy_above_hull_meV_per_atom": 0, "magnetic_order": "none"}, "notes_on_the_results": {"notes": ["Within 1.5 eV of the Fermi level the density of states, per eV and atom and averaged over about 0.1 eV, is highest (0.89) at +0.55 eV. Within 1.5 eV of the Fermi level it is lowest (0.091) at −0.20 eV."]}, "run_times": {"this_property": ["Our DFT code, r²SCAN single point with density of states (8 atoms, 384 k-points, 2,475-point k-mesh for the density of states): 36 s on 4 vCPUs (AMD EPYC)."]}}